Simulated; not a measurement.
{"formula": "K2Mg(SO4)2·6H2O", "space_group": "P2_1/c", "property": "band gap", "method": {"name": "HSE06, without phonons or spin–orbit coupling, but for the values that name the coupling", "program": "dft"}, "values": {"band_gap_eV": 7.13, "gap_type": "direct", "valence_top_at": "Γ", "conduction_bottom_at": "Γ", "least_direct_gap_eV": 7.13, "band_gap_with_spin_orbit_eV": 7.13}, "structure": {"cell": {"a": 6.131, "b": 12.131, "c": 9.009, "beta": 104.36}, "sites": [["K", "4e", 0.3408, 0.1582, 0.6329], ["Mg", "2a", 0, 0, 0], ["H", "4e", 0.0048, 0.6914, 0.6426], ["H", "4e", 0.0751, 0.6014, 0.7694], ["H", "4e", 0.0906, 0.1235, 0.2519], ["H", "4e", 0.3217, 0.0859, 0.2218], ["H", "4e", 0.3362, 0.6453, 0.5261], ["H", "4e", 0.342, 0.5605, 0.3959], ["S", "4e", 0.2791, 0.6337, 0.088], ["O", "4e", 0.0289, 0.1157, 0.8314], ["O", "4e", 0.0554, 0.6708, 0.1058], ["O", "4e", 0.1676, 0.1086, 0.1711], ["O", "4e", 0.2536, 0.5757, 0.9407], ["O", "4e", 0.296, 0.5694, 0.4918], ["O", "4e", 0.3841, 0.5573, 0.2146], ["O", "4e", 0.4305, 0.7303, 0.0951]], "relaxed_in": "r²SCAN", "starting_structure": "a measured one from the Crystallography Open Database"}, "ground_state": {"method": "r²SCAN", "program": "dft", "energy_above_hull_meV_per_atom": 0, "band_gap_eV": 5.93, "magnetic_order": "none"}, "notes_on_the_results": {"notes": ["Spin–orbit coupling doesn't change the gap in r²SCAN on this structure, and so is taken not to change HSE06's."], "on_the_method": {"known_error": "In our tests on 19 crystals other than halides to which it gave over 6 eV, HSE06 missed the measured gap, mostly an edge of absorption, by 0.65 eV on average, and was usually too narrow."}}, "run_times": {"this_property": ["HSE06 single point with band energies (62 atoms, 12 k-points, bands at 7 k-points): 55 s on 32 vCPUs (Intel Xeon).", "r²SCAN+SOC single point with band energies (62 atoms, 20 k-points, with a search for the band edges over many further k-points): 45 s on 16 vCPUs (AMD EPYC).", "Together these used 41 vCPU-minutes.", "Of these, the runs added for a study of the band edges with spin–orbit coupling (methods run: r²SCAN+SOC) used 12 vCPU-minutes.", "A calculation may also rest on runs that weren't added for it."]}}